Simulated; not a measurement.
{"formula": "SrNi4GeP2", "space_group": "P4/mmm", "property": "optical response and colour of a metal", "method": {"name": "r²SCAN", "program": "dft", "known_error": "In our tests on 21 metals, its reflectance near 633 nm missed the measured one by 4 percentage points in the median, but by 19 to 28 in copper, TiN and AuAl₂, and in an earlier test by 38 in VN."}, "notes": ["The spectrum is that of independent particles, without local fields or spin–orbit coupling. The free electrons' damping isn't calculated, but taken as 0.1 eV. The transitions between bands are smeared by 0.1 eV, and their lifetimes, which would smooth peaks and dips, are left out.", "A reflectance is a flat surface's at normal incidence, and the colour is that of its mirror reflection in daylight. They and ε are means over polarisations. The film is free-standing and has that mean ε, and the sunlight is AM1.5G. The sphere is far smaller than the wavelength, and a value for a range is a mean over photon energy.", "The lowest plasmon is taken as the first energy at which ε₁ rises through zero with an ε₂ under 2, or under 5 if that zero is sharp. The strongest peak of energy loss can lie far higher. Over 8 eV ε₁ often grazes zero, so the plasmon can be many eV wide, and another zero could have counted. Its energy hasn't been tested against measurement."], "values": {"unscreened_plasma_energy_of_free_electrons_eV": 4.38, "least_unscreened_plasma_energy_over_polarisations_eV": 2.46, "polarisation_of_plasmon_and_onset": "across c", "lowest_plasmon_eV": 16.43, "interband_onset_eV": null, "reflectance_percent": {"450 nm": 44, "550 nm": 58, "633 nm": 61, "650 nm": 61}, "permittivity_at_633_nm": {"ε1": -7.4, "ε2": 15}, "interband_ε2": {"0.5 eV": 44, "0.75 eV": 38, "1 eV": 33, "1.25 eV": 24, "1.5 eV": 19, "2 eV": 14, "3 eV": 5.9, "5 eV": 7.2}, "plasmonic_quality_−ε1/ε2_at_633_nm": 0.49, "colour_CIELAB": {"L*": 81, "a*": -1, "b*": 13, "C*": 13}, "sunlight_absorbed_by_an_opaque_piece_percent": 39, "daylight_through_a_10_nm_film_percent": 37, "width_of_hyperbolic_range_eV": 0.0, "absorption_of_a_small_sphere_in_water_um2_per_um3": {"400 to 700 nm": 30, "700 to 1350 nm": 6.2}, "mean_interband_ε2_from_800_to_2500_nm": 31}, "structure": {"cell": {"a": 3.771, "c": 8.749}, "sites": [["Sr", "1a", 0, 0, 0], ["Ni", "4i", 0, 0.5, 0.3349], ["Ge", "1b", 0, 0, 0.5], ["P", "2h", 0.5, 0.5, 0.2047]], "relaxed_in": "r²SCAN", "starting_structure": "a calculated one from the Alexandria database"}, "ground_state": {"method": "r²SCAN", "program": "dft", "energy_above_hull_meV_per_atom": 78, "magnetic_order": "none"}, "notes_on_the_results": {"notes": ["The free electrons' plasma energy is 4.38 eV (5.1 across c and 2.5 along c). The plasmon is given for light polarised across c, where the crystal conducts best. That polarisation's ε₁ first rises through zero at 3.35 eV, but with an ε₂ of 6.0 that is too damped to count as a plasmon. The lowest zero that is sharp, or has little loss, is the plasmon at 16.43 eV. By axis, the lowest plasmons are: none under 8 eV (a zero at 3.35 eV is too damped) across c and 7.77 eV (a zero at 0.29 eV is too damped) along c.", "Up to 8 eV, the mean ε₂ of the transitions between bands has a local peak of 7.8 at 4.8 eV. For light polarised across c, the ε₂ of the transitions between bands is already over 1 at 0.3 eV, the lowest energy that is looked at, so no onset is given. A clear window, in which it stays under 1 just above the plasmon, is looked for only where the plasmon lies under 5 eV.", "At 633 nm, depending on the polarisation, it reflects 60% across c and 63% along c, a contrast of 3 points.", "Between 0.5 and 5 eV, a small sphere of it in water absorbs with its most prominent peak at 3.01 eV, where its cross-section for each volume is 47 μm² per μm³ and ε is −0.81 + 4.7i for the polarisation that absorbs most. The sphere's plasmon needs ε₁ near −3.5 and a small ε₂.", "From 0.3 eV, the lowest energy that is looked at, to 0.88 eV, ε₁ is negative for one polarisation and positive for another, and that is the widest of several such stretches. But to count as hyperbolic it has to be larger in size than ε₂ in both, and no such range is 0.05 eV wide. Within that stretch it comes nearest at 0.68 eV, where ε is −50 + 38i across c and 26 + 55i along c."]}, "run_times": {"this_property": ["r²SCAN single point with independent-particle optics (8 atoms, 486 k-points, 121 bands, k·p interpolation between the k-points): 48 s on 4 vCPUs (AMD EPYC)."]}}